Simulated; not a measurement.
{"formula": "C21H44LiN3Si2", "space_group": "P1", "property": "Bader charges", "method": {"name": "r²SCAN+rVV10, with Bader's analysis of the density", "program": "our DFT code", "known_error": "In our tests on over 100 crystals, our DFT code's and VASP's mean charges of an element differed by 0.01 e in the median, and by about 0.3 e at most, in perchlorates, where our DFT code's match a calculation with all the electrons."}, "notes": ["Sites are numbered by element in the order of the structure's list, and are given only where an element's atoms differ by 0.05 e or more.", "A Bader charge is not an oxidation state: in a salt it's usually smaller, and in an alloy it also counts how the atoms share the space.", "Our own script averages the atoms' charges, and gives any maximum of the density on a bond between two like atoms of a non-metal or metalloid to those atoms.", "The remaining notes are on the crystal's structure and ground state.", "In a crystal of molecules, the gap in r²SCAN+rVV10 was typically 35 to 45% narrower than by G₀W₀ in our tests."], "structure": {"cell": {"a": 7.536, "b": 8.944, "c": 10.313, "alpha": 111.68, "beta": 106.43, "gamma": 97.82}, "sites": [["Li", "1a", -0.0009, 0.005, -0.0017], ["Si", "1a", 0.0099, 0.2351, 0.2902], ["Si", "1a", 0.1956, 0.9578, 0.2863], ["C", "1a", 0.0176, 0.787, 0.2864], ["C", "1a", 0.105, 0.3203, 0.8451], ["C", "1a", 0.1517, 0.8293, 0.7887], ["C", "1a", 0.2066, 0.4332, 0.425], ["C", "1a", 0.2563, 0.2974, 0.9652], ["C", "1a", 0.2898, 0.1256, 0.903], ["C", "1a", 0.3424, 0.8434, 0.1833], ["C", "1a", 0.363, 0.0802, 0.488], ["C", "1a", 0.4993, 0.6263, 0.8648], ["C", "1a", 0.598, 0.486, 0.8327], ["C", "1a", 0.6465, 0.7953, 0.9332], ["C", "1a", 0.6629, 0.8413, 0.716], ["C", "1a", 0.708, 0.5011, 0.7331], ["C", "1a", 0.7894, 0.8587, 0.6267], ["C", "1a", 0.8477, 0.6969, 0.5697], ["C", "1a", 0.8499, 0.2923, 0.1476], ["C", "1a", 0.8543, 0.6717, 0.806], ["C", "1a", 0.8629, 0.1954, 0.4011], ["C", "1a", 0.9245, 0.1745, 0.7704], ["C", "1a", 0.9705, 0.0075, 0.7118], ["C", "1a", 0.9711, 0.683, 0.708], ["N", "1a", 0.0924, 0.0739, 0.2073], ["N", "1a", 0.1099, 0.9924, 0.837], ["N", "1a", 0.7657, 0.8129, 0.8454], ["H", "1a", 0.0185, 0.5686, 0.6753], ["H", "1a", 0.0394, 0.0055, 0.6296], ["H", "1a", 0.0709, 0.4389, 0.894], ["H", "1a", 0.0909, 0.7201, 0.3451], ["H", "1a", 0.1502, 0.5388, 0.4728], ["H", "1a", 0.1626, 0.3267, 0.7601], ["H", "1a", 0.2098, 0.3114, 0.0596], ["H", "1a", 0.2325, 0.8192, 0.7128], ["H", "1a", 0.2453, 0.8232, 0.8882], ["H", "1a", 0.2495, 0.7409, 0.0755], ["H", "1a", 0.2985, 0.4687, 0.3699], ["H", "1a", 0.2973, 0.4132, 0.5172], ["H", "1a", 0.2893, 0.1504, 0.557], ["H", "1a", 0.3558, 0.1145, 0.8179], ["H", "1a", 0.3925, 0.3927, 0.0099], ["H", "1a", 0.3887, 0.1067, 0.9926], ["H", "1a", 0.3892, 0.6078, 0.7605], ["H", "1a", 0.4175, -0.0027, 0.5359], ["H", "1a", 0.4298, 0.7876, 0.2469], ["H", "1a", 0.4393, 0.926, 0.1617], ["H", "1a", 0.4266, 0.6255, 0.9425], ["H", "1a", 0.4864, 0.1697, 0.4982], ["H", "1a", 0.4939, 0.3636, 0.7791], ["H", "1a", 0.5321, 0.7392, 0.6384], ["H", "1a", 0.5765, 0.8967, 0.9504], ["H", "1a", 0.6064, 0.4821, 0.6253], ["H", "1a", 0.6158, 0.9542, 0.7591], ["H", "1a", 0.6976, 0.4955, 0.9382], ["H", "1a", 0.7027, 0.8784, 0.5324], ["H", "1a", 0.7208, 0.5901, 0.502], ["H", "1a", 0.7446, 0.8179, 0.0438], ["H", "1a", 0.7387, 0.184, 0.0543], ["H", "1a", 0.7416, 0.0839, 0.3324], ["H", "1a", 0.7838, 0.4047, 0.7093], ["H", "1a", 0.7757, 0.3797, 0.2007], ["H", "1a", 0.8054, 0.3005, 0.4482], ["H", "1a", 0.82, 0.1821, 0.6765], ["H", "1a", 0.8545, 0.1793, 0.8511], ["H", "1a", 0.9301, 0.7004, 0.4985], ["H", "1a", 0.9317, 0.3549, 0.101], ["H", "1a", 0.9193, 0.8374, 0.3402], ["H", "1a", 0.9533, 0.6847, 0.9135], ["H", "1a", 0.9295, 0.6941, 0.1726], ["H", "1a", 0.9512, 0.1751, 0.4942]], "relaxed_in": "r²SCAN+rVV10", "starting_structure": "a measured one from the Crystallography Open Database"}, "values": {"mean_charges_e": {"Li": 0.89, "Si": 3.02, "C": -0.11, "N": -1.54, "H": 0.0}, "charges_of_unlike_sites_e": {"C1": -0.74, "C2": 0.02, "C3": 0.32, "C4": -0.73, "C5": 0.02, "C6": 0.33, "C7": -0.73, "C8": -0.74, "C9": 0.01, "C10": 0.02, "C11": 0.32, "C12": 0.33, "C13": 0.01, "C14": 0.04, "C15": 0.0, "C16": -0.74, "C17": 0.33, "C18": -0.74, "C19": 0.01, "C20": 0.33, "C21": 0.04, "N1": -2.36, "N2": -1.13, "N3": -1.13, "H1": 0.01, "H2": -0.01, "H3": 0.0, "H4": -0.01, "H5": -0.01, "H6": -0.01, "H7": 0.0, "H8": -0.01, "H9": 0.02, "H10": -0.02, "H11": 0.0, "H12": 0.0, "H13": -0.02, "H14": -0.01, "H15": 0.01, "H16": 0.02, "H17": -0.01, "H18": -0.01, "H19": 0.0, "H20": 0.0, "H21": 0.01, "H22": 0.01, "H23": 0.0, "H24": 0.0, "H25": 0.0, "H26": 0.0, "H27": 0.0, "H28": -0.01, "H29": 0.01, "H30": 0.0, "H31": 0.04, "H32": -0.02, "H33": 0.01, "H34": 0.01, "H35": 0.01, "H36": -0.01, "H37": 0.02, "H38": -0.01, "H39": 0.02, "H40": 0.0, "H41": 0.0, "H42": -0.01, "H43": -0.01, "H44": -0.01}, "mean_basin_volumes_Å3": {"Li": 3.5, "Si": 4.1, "C": 9.4, "N": 14.3, "H": 7.1}}, "ground_state": {"method": "r²SCAN+rVV10", "program": "our DFT code", "energy_above_hull_meV_per_atom": 118, "magnetic_order": "none"}, "notes_on_the_results": {"notes": ["The basins leave out 6% of the cell, where the density is under 0.001 electrons per bohr³.", "The remaining notes are on the crystal's structure and ground state.", "Its volume ends 5% smaller than in the measured structure from which it began. The calculation leaves out thermal and zero-point expansion."]}, "run_times": {"this_property": ["Our DFT code, r²SCAN+rVV10 single point with Bader charges (71 atoms, 80 k-points): 46 s on 16 vCPUs (AMD EPYC)."]}}